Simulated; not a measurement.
{"material": "amorphous SiO₂/largely crystalline HfO₂ with an oxide layer of 50% La and 50% Sr", "family": "dipole layers between amorphous silica and largely crystalline hafnia", "design": {"dopant": "La", "codopant": "Sr", "share": 50}, "added_cations_1e14_per_cm2": {"La": 3.63, "Sr": 3.63}, "method": "Learned potentials made this structure. NEP89 quenched the two films, and PET-MAD relaxed them, and then, with every mass set to 25 u, melted the middle of the stack at 5000 K, held it at 3200 K for 4.5 ps, cooled it to 1400 K in 9 ps and then to 100 K, and relaxed it. r²SCAN at 500 eV (PAW, Γ point, dipole correction) then relaxed it for up to 12 steps, towards 0.12 eV/Å. Atoms tagged 0 stayed where the potentials put them, and those tagged 2 moved as one body. The undoped stacks' and crystalline oxides' values were calculated beforehand in the DFT code, with the same PAW files. A threshold shift is the vacuum step of a blank, which is the same stack with a layer of HfO₂, less this stack's.", "check_against_measurements": "This method missed its check: for six elements, differences between mean shifts were 0.32 V off, where 0.25 was allowed and predicting no change gives 0.44. That supports a large change's direction, and not its size. The other quantities are unchecked. Measured with Sr alone, in other stacks: the most negative of five caps of unknown dose (Kirsch et al., Applied Physics Letters, 2008), whose shifts were 0.25 to 0.6 V in size (Sivasubramani et al., VLSI Symposium 2007).", "limits": "There is no silicon channel, gate metal or fixed charge, and the layer was put at the interface by hand. The potentials have no explicit long-range electrostatics. PET-MAD's energies favour large dipoles more than r²SCAN's do, so it probably exaggerates differences between layers. The slab's free faces can set its gap. The melt's height is fixed by an assumed volume for each oxide, which the added thickness mostly repeats.", "note": "This is one small glass. Its step scatters from glass to glass by 0.6 to 1.2 V, depending on the layer, so only the mean of many is a prediction. A state's shares are as the DFT code divides it among the atoms, and another division would give other shares.", "zero_of_the_shifts": "The blank only adds HfO₂ to HfO₂, which should shift nothing, yet its vacuum step lies 0.26 ± 0.05 V from that of the stack with no layer, for an unknown cause. So the zero of these shifts is unsure by about that much, and those from the blank were mostly more negative than the measured ones.", "threshold_shift_of_all_cells_V": {"mean": -0.976, "standard_error": 0.083, "cells": 127, "mean_from_the_stack_with_no_layer": -0.716}, "r2SCAN": {"vacuum_step_hafnia_less_silica_eV": -1.04, "slab_gap_eV": 4.077, "highest_filled_state_shares": {"O": 0.94, "Si": 0.01, "Hf": 0.03, "La": 0.01, "Sr": 0.01}, "lowest_empty_state_shares": {"O": 0.45, "Si": 0.03, "Hf": 0.04, "La": 0.41, "Sr": 0.08}, "threshold_shift_V": -0.636, "largest_force_left_eV_per_angstrom": 0.115, "dopants": {"La": {"effective_coordination_number": 4.41, "oxygen_bond_angstrom": 2.391, "share_of_its_oxygens_on_Si": 0.65, "share_of_its_oxygens_on_Hf": 0.29}, "Sr": {"effective_coordination_number": 5.46, "oxygen_bond_angstrom": 2.515, "share_of_its_oxygens_on_Si": 0.33, "share_of_its_oxygens_on_Hf": 0.71}}, "Si_O_Si_bridges": 41, "oxygens_on_one_Si": 14, "O_O_bonds": 0}, "structure_from_the_learned_potentials": {"cell_angstrom": [10.5, 10.5, 29.0], "elements": "O O O O Si O O Si Si Si O O Si O O O O Si Si O O O O O Si Si O Si O O O O O Si Si Si O Si Si Si Si O O O O O O Si O O O O O O O O O O Si Si Si O O Si O O Si O O O Si O O O Hf O O Hf O O O Hf O O Hf O Hf Hf O O O O Hf Hf Hf O O O Hf Hf O O O O O O O Hf Hf Hf Hf O O Hf Hf O O O O Hf O O Hf Hf O Hf O Hf O O O Hf O O O O O O Hf O O O O O La O O O Sr Sr O O O O La La Sr Sr O O La O", "tags": "010010111110011101101110100110101000000001110010011010100001000001101110212112121222212221121112211222222211111112221111121121121212121222221211111111111111111111", "positions_angstrom": [[6.782, 2.084, 7.476], [9.347, 8.116, 10.696], [2.41, 1.189, 8.274], [6.141, 0.869, 5.236], [4.108, 4.221, 14.356], [6.708, 7.78, 6.505], [4.477, 0.086, 14.231], [10.428, 1.988, 10.98], [10.388, 5.03, 9.813], [4.219, 1.167, 15.408], [3.725, 4.291, 12.713], [4.824, 8.987, 5.357], [7.979, 6.825, 6.923], [5.26, 2.312, 11.953], [4.709, 6.253, 9.644], [1.015, 5.772, 10.706], [10.348, 5.186, 8.158], [2.406, 0.473, 9.73], [8.389, 7.134, 9.858], [9.706, 1.882, 7.879], [1.377, 1.22, 10.769], [8.737, 9.585, 12.723], [8.886, 5.614, 10.142], [5.014, 4.557, 7.673], [5.237, 0.922, 11.086], [10.426, 5.354, 6.543], [1.465, 5.712, 6.091], [9.692, 1.524, 14.112], [2.093, 9.422, 9.352], [2.702, 5.34, 8.369], [10.41, 3.443, 10.305], [10.083, 3.88, 5.986], [9.86, 2.804, 15.115], [9.359, 0.531, 8.713], [7.016, 2.098, 5.863], [4.957, 0.007, 5.965], [5.346, 5.989, 5.415], [6.513, 0.741, 8.333], [1.21, 9.049, 7.997], [5.143, 7.518, 6.024], [9.977, 2.309, 6.332], [6.903, 7.274, 10.553], [0.841, 8.76, 12.198], [8.076, 1.205, 14.268], [9.336, 6.486, 6.047], [7.905, 10.429, 8.352], [3.719, 0.475, 10.694], [2.366, 6.455, 7.242], [0.948, 1.643, 5.997], [5.943, 10.26, 11.892], [6.037, 1.256, 9.752], [7.331, 5.355, 7.112], [2.853, 5.032, 14.982], [8.602, 1.874, 5.523], [4.054, 3.748, 10.126], [1.222, 7.476, 7.787], [6.362, 3.542, 5.463], [3.753, 7.246, 6.888], [2.174, 0.802, 6.677], [5.545, 6.508, 11.013], [5.979, 4.816, 6.393], [10.334, 9.829, 8.272], [5.356, 10.391, 7.562], [4.13, 4.898, 8.99], [1.809, 9.721, 6.649], [4.544, 7.152, 12.088], [4.809, 3.821, 11.582], [3.577, 0.885, 5.857], [9.375, 0.984, 10.262], [5.965, 4.963, 11.521], [9.744, 8.38, 12.263], [8.545, 7.534, 8.243], [7.626, 5.733, 21.937], [9.4, 1.956, 20.068], [2.374, 6.852, 22.234], [5.934, 4.42, 19.817], [7.545, 4.67, 17.846], [9.376, 1.6, 22.235], [9.459, 9.57, 19.724], [7.624, 8.259, 21.745], [7.762, 7.176, 18.16], [4.124, 4.268, 23.334], [4.116, 3.012, 21.751], [5.874, 8.225, 23.697], [2.374, 1.603, 22.235], [9.462, 7.053, 20.056], [5.876, 6.851, 22.229], [4.123, 9.517, 23.332], [2.377, 5.418, 23.764], [6.719, 8.576, 14.613], [5.626, 1.236, 16.214], [0.621, 8.258, 21.748], [7.814, 8.431, 19.68], [2.421, 0.553, 18.388], [4.144, 3.369, 19.67], [5.877, 5.416, 23.757], [0.622, 3.009, 21.752], [5.81, 7.366, 19.932], [5.794, 0.898, 18.277], [5.875, 1.601, 22.234], [9.375, 2.973, 23.705], [2.372, 8.225, 23.703], [5.874, 0.165, 23.76], [2.375, 0.167, 23.761], [4.124, 0.486, 21.941], [7.624, 3.009, 21.749], [5.885, 6.501, 16.34], [9.36, 5.892, 18.112], [7.685, 3.316, 19.585], [0.623, 3.159, 19.612], [3.966, 8.419, 19.622], [2.36, 7.082, 20.103], [3.998, 2.044, 18.19], [0.624, 9.514, 23.332], [7.625, 9.513, 23.33], [9.375, 0.164, 23.762], [0.895, 1.957, 17.96], [2.344, 9.635, 19.919], [3.783, 7.294, 17.986], [7.044, 10.117, 13.505], [0.663, 7.081, 18.034], [7.625, 0.484, 21.943], [2.367, 5.814, 18.482], [5.924, 5.944, 18.21], [9.374, 8.222, 23.7], [0.627, 8.511, 19.552], [2.33, 4.391, 19.924], [7.626, 4.267, 23.33], [5.84, 1.833, 20.09], [9.373, 5.416, 23.759], [0.867, 4.556, 17.774], [0.625, 4.265, 23.336], [2.308, 1.817, 20.105], [5.873, 2.976, 23.702], [0.926, 9.709, 17.823], [0.625, 0.482, 21.942], [0.626, 5.731, 21.943], [2.373, 2.976, 23.707], [9.376, 6.85, 22.23], [4.116, 8.261, 21.747], [7.465, 2.08, 17.999], [4.123, 5.735, 21.942], [4.105, 4.784, 18.097], [2.408, 8.268, 14.361], [7.504, 6.445, 14.724], [4.3, 9.931, 18.296], [0.194, 0.336, 14.598], [2.843, 0.736, 16.184], [9.358, 0.579, 17.958], [7.304, 3.085, 15.819], [7.037, 9.882, 18.564], [9.297, 6.133, 16.104], [5.68, 4.444, 14.556], [10.152, 1.982, 12.583], [1.474, 3.174, 16.018], [2.242, 6.645, 12.446], [0.355, 8.089, 15.703], [4.469, 8.382, 15.803], [9.584, 7.225, 13.398], [9.442, 4.398, 19.544], [2.145, 10.246, 13.363], [3.75, 2.638, 14.799]]}, "structure_after_r2SCAN": {"cell_angstrom": [10.5, 10.5, 29.0], "elements": "O O O O Si O O Si Si Si O O Si O O O O Si Si O O O O O Si Si O Si O O O O O Si Si Si O Si Si Si Si O O O O O O Si O O O O O O O O O O Si Si Si O O Si O O Si O O O Si O O O Hf O O Hf O O O Hf O O Hf O Hf Hf O O O O Hf Hf Hf O O O Hf Hf O O O O O O O Hf Hf Hf Hf O O Hf Hf O O O O Hf O O Hf Hf O Hf O Hf O O O Hf O O O O O O Hf O O O O O La O O O Sr Sr O O O O La La Sr Sr O O La O", "tags": "010010111110011101101110100110101000000001110010011010100001000001101110212112121222212221121112211222222211111112221111121121121212121222221211111111111111111111", "positions_angstrom": [[6.782, 2.084, 7.476], [9.368, 8.196, 10.629], [2.41, 1.189, 8.274], [6.141, 0.869, 5.236], [4.192, 4.33, 14.216], [6.708, 7.78, 6.505], [4.59, 0.217, 14.008], [10.474, 2.017, 10.924], [10.426, 5.056, 9.807], [4.341, 1.271, 15.216], [3.74, 4.32, 12.594], [4.824, 8.987, 5.357], [7.979, 6.825, 6.923], [5.275, 2.291, 11.932], [4.683, 6.253, 9.669], [1.06, 5.798, 10.679], [10.348, 5.186, 8.158], [2.434, 0.46, 9.719], [8.424, 7.156, 9.854], [9.706, 1.882, 7.879], [1.417, 1.245, 10.732], [8.815, 9.692, 12.658], [8.939, 5.652, 10.175], [5.014, 4.557, 7.673], [5.259, 0.902, 11.062], [10.426, 5.354, 6.543], [1.465, 5.712, 6.091], [9.752, 1.639, 14.044], [2.121, 9.414, 9.331], [2.702, 5.34, 8.369], [10.453, 3.464, 10.253], [10.083, 3.88, 5.986], [9.913, 2.954, 14.995], [9.359, 0.531, 8.713], [7.016, 2.098, 5.863], [4.957, 0.007, 5.965], [5.346, 5.989, 5.415], [6.513, 0.741, 8.333], [1.21, 9.049, 7.997], [5.143, 7.518, 6.024], [9.977, 2.309, 6.332], [6.934, 7.257, 10.535], [0.914, 8.922, 12.056], [8.144, 1.329, 14.164], [9.336, 6.486, 6.047], [7.905, 10.429, 8.352], [3.733, 0.437, 10.707], [2.366, 6.455, 7.242], [0.948, 1.643, 5.997], [6.056, 10.234, 11.764], [6.001, 1.307, 9.714], [7.331, 5.355, 7.112], [2.963, 5.176, 14.849], [8.602, 1.874, 5.523], [4.073, 3.699, 10.066], [1.222, 7.476, 7.787], [6.362, 3.542, 5.463], [3.753, 7.246, 6.888], [2.174, 0.802, 6.677], [5.593, 6.474, 11.001], [5.979, 4.816, 6.393], [10.334, 9.829, 8.272], [5.356, 10.391, 7.562], [4.13, 4.898, 8.99], [1.809, 9.721, 6.649], [4.658, 7.119, 12.131], [4.841, 3.792, 11.51], [3.577, 0.885, 5.857], [9.399, 1.004, 10.255], [6.018, 4.906, 11.414], [9.833, 8.512, 12.163], [8.545, 7.534, 8.243], [7.767, 5.872, 21.712], [9.54, 2.078, 19.841], [2.516, 6.991, 22.009], [6.071, 4.542, 19.613], [7.692, 4.79, 17.669], [9.518, 1.739, 22.01], [9.599, 9.69, 19.487], [7.765, 8.398, 21.52], [7.898, 7.306, 17.946], [4.266, 4.407, 23.109], [4.257, 3.151, 21.526], [6.016, 8.364, 23.472], [2.515, 1.742, 22.01], [9.597, 7.182, 19.837], [6.018, 6.99, 22.004], [4.265, 9.656, 23.107], [2.518, 5.557, 23.538], [6.844, 8.717, 14.536], [5.759, 1.334, 15.993], [0.763, 8.397, 21.522], [7.949, 8.564, 19.458], [2.564, 0.664, 18.18], [4.274, 3.488, 19.444], [6.019, 5.556, 23.532], [0.764, 3.148, 21.528], [5.945, 7.494, 19.716], [5.937, 1.022, 18.054], [6.017, 1.74, 22.008], [9.517, 3.112, 23.48], [2.513, 8.364, 23.478], [6.016, 0.304, 23.535], [2.517, 0.306, 23.536], [4.265, 0.625, 21.716], [7.765, 3.148, 21.524], [6.019, 6.574, 16.149], [9.493, 6.014, 17.93], [7.824, 3.431, 19.37], [0.76, 3.285, 19.395], [4.1, 8.541, 19.402], [2.504, 7.207, 19.883], [4.136, 2.174, 17.948], [0.766, 9.653, 23.107], [7.767, 9.652, 23.105], [9.517, 0.302, 23.537], [1.036, 2.066, 17.754], [2.48, 9.762, 19.708], [3.897, 7.43, 17.762], [7.11, 10.24, 13.419], [0.797, 7.195, 17.827], [7.767, 0.623, 21.718], [2.507, 5.935, 18.269], [6.075, 6.06, 18.025], [9.515, 8.361, 23.475], [0.768, 8.638, 19.336], [2.466, 4.522, 19.71], [7.768, 4.406, 23.105], [5.978, 1.958, 19.864], [9.515, 5.555, 23.534], [0.995, 4.667, 17.579], [0.767, 4.404, 23.111], [2.467, 1.951, 19.881], [6.015, 3.115, 23.476], [1.065, 9.823, 17.612], [0.767, 0.621, 21.717], [0.768, 5.87, 21.718], [2.515, 3.115, 23.482], [9.518, 6.989, 22.005], [4.258, 8.4, 21.522], [7.6, 2.203, 17.774], [4.265, 5.874, 21.717], [4.249, 4.914, 17.898], [2.468, 8.374, 14.222], [7.64, 6.565, 14.531], [4.448, 10.064, 18.112], [0.252, 0.479, 14.58], [2.978, 0.784, 15.976], [9.49, 0.699, 17.721], [7.387, 3.246, 15.637], [7.175, 10.01, 18.349], [9.414, 6.262, 15.925], [5.761, 4.555, 14.348], [10.246, 2.059, 12.526], [1.557, 3.282, 15.828], [2.291, 6.732, 12.407], [0.423, 8.251, 15.571], [4.563, 8.423, 15.584], [9.74, 7.335, 13.275], [9.583, 4.52, 19.348], [2.193, 10.386, 13.284], [3.833, 2.758, 14.686]]}, "run_times": ["melt and quench of 2 cells with the learned potential PET-MAD, 64 runs (162 atoms): 2,197 to 5,242 s each on 4 vCPUs (AMD EPYC, Intel Xeon).", "r²SCAN relaxation, 128 runs (162 atoms): 117 to 1,333 s each on 16 vCPUs (AMD EPYC, Intel Xeon).", "HSE06 single point, 4 runs (162 atoms): 443 to 691 s each on 16 vCPUs (AMD EPYC)."]}